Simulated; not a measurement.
{"formula": "Tl4AgZn3F12", "space_group": "Im-3m", "property": "magnetic ground state among collinear orders", "method": {"name": "r²SCAN", "program": "dft", "known_error": "On insulators without a U in our tests, it told rightly whether a magnet has a net moment or is an antiferromagnet in 124 of 135, missed measured ordered moments by 0.4 μB on average, and gave an order to 9 of 22 that really have none. Its competing phases and elements may have used any of our builds. Put on one zero, their energies agreed within 0.13 meV per atom in nine of ten, but about one magnetic run in fifty ended in another state."}, "notes": ["The moments are spins alone, and a site's is that within a sphere whose radius is about 0.4 of its atom's shortest bond.", "A label such as F2 counts that element's sites, in the structure's order.", "The values with spin–orbit coupling rest on a further run, with no atom moved and the spins started along c. All the others leave it out."], "caution": "Some of these results are doubtful; see the notes after them.", "structure": {"cell": {"a": 8.377}, "sites": [["Tl", "8c", 0.25, 0.25, 0.25], ["Ag", "2a", 0, 0, 0], ["Zn", "6b", 0, 0.5, 0.5], ["F", "12d", 0.25, 0, 0.5], ["F", "12e", 0.2644, 0, 0]], "relaxed_in": "r²SCAN", "starting_structure": "a calculated one from the Alexandria database"}, "values": {"magnetic_order": "antiferromagnetic", "kind_of_order_is_decided_in_this_method": true, "net_moment_μB_per_formula_unit": 0.0, "site_moments_μB": {"Ag": [0.53, -0.53], "F2": [0.1, -0.1, 0.03, -0.03]}, "with_spin_orbit": {"sizes_of_spin_moments_μB": {"Ag": 0.53}}, "without_it_on_the_same_k_points": {"sizes_of_spin_moments_μB": {"Ag": 0.53}}, "list_of_orders_from_another_structure_or_filling": [{"order": "the ground state's order (spins opposed in half of the Ag–Ag pairs at 7.26 Å)", "energy_meV_per_magnetic_atom": -5.3}, {"order": "parallel spins", "energy_meV_per_magnetic_atom": 0}, {"order": "spins opposed in all of the Ag–Ag pairs at 7.26 Å", "energy_meV_per_magnetic_atom": 0.0}]}, "ground_state": {"method": "r²SCAN", "program": "dft", "energy_above_hull_meV_per_atom": 32}, "notes_on_the_results": {"notes": ["By their coarse meshes of k-points, the list's energies can be several meV off.", "The runs in the list of orders had another structure, spin state or filling of the orbitals than the ground state, so their energies don't measure the coupling of its spins.", "Spins are opposed in half of the Ag–Ag pairs at 7.26 Å and in 2/3 at 8.38 Å. The spins form alternating (110) layers, 5.9 Å apart. With its spins parallel, the net moment is 1.00 μB per formula unit, which counts the spin outside the spheres too.", "This is the lowest state found from 12 collinear starts. The list's distances and energies, per Ag, are from rougher runs with fewer k-points, on one structure close to the final one. With the two compared states relaxed and with the full k-points, this state lies 5.3 meV per Ag below parallel spins.", "Parallel spins gain 84 meV per Ag on leaving the crystal's symmetry, under which the electrons share a degenerate level's orbitals equally. That comes from filling some of those orbitals rather than others, together with the distortion, and mostly from the filling if the atoms hardly move. The comparison of the orders allows for it.", "A distortion to a lower symmetry strains the crystal by up to 1.8% and shifts atoms by up to 0.09 Å, which is averaged out in the structure that is given. Before that averaging, Ag has 6 F (2 at 2.09 and 4 at 2.28 Å).", "The ground state's band edges weren't searched for again with spin–orbit coupling, so its gap with that may be too wide.", "Without a U, the gap in r²SCAN of a compound with moments on an open d shell can be several times too narrow."]}}